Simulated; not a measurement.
{"formula": "Li4MnRhO6", "space_group": "C2", "property": "orbital make-up of the electronic states", "method": {"name": "r²SCAN+U (U = 1.7 eV on Mn), with Löwdin's projections of the states", "program": "our DFT code", "known_error": "In our tests on eleven compounds of Cr to Ni, VASP's U, which acts on other orbitals than our DFT code's, gave the d states 1 to 9 points more of the valence edge, in one made the lowest empty state another band's, and moved the d states' centre up by up to 0.4 eV and the anion's p down by up to 0.6 in the five where those were compared, while another choice of orbitals often changes a share by 10 to 60% of itself."}, "notes": ["Our DFT code projects the states on free atoms' orbitals, made orthogonal by Löwdin's method, and our own script averages over energy, so counts and shares are approximate.", "A shell's centre is the mean energy of the middle 80% of its filled states, over all its element's atoms, and its marks are the means around their 10% and 90% points. Its count includes its share of the bonds, so a formally empty shell has one too.", "What a shell has below the lowest energy that is counted, as in the 2s bands of N, O and F, is left out, so its count can be short.", "Energies are from the valence-band top, and states are counted down to −12 eV. A shell may have gaps between its marks, so its centre is a mean and needn't be a level. Weight in a distant band can pull a mark far out, and the centre too.", "The U lowers the filled states of the shell that it acts on and raises the empty ones, so these figures depend on its size.", "The shares of the highest filled and the lowest empty state are means over any states that are degenerate with them. Those within 0.3 eV can differ, since a flatter band nearby can outweigh that state.", "The rest of the states lies in shells that aren't named, such as most elements' outer s, or in no orbital, as between the atoms. Most metals' empty p shells aren't projected on, so their neighbours' counts and shares take in part of that weight.", "The remaining notes are on the crystal's structure and ground state.", "r²SCAN+U can choose the wrong magnetic order, or give one to a crystal that really has none."], "caution": "The crystal's structure or ground state is in some doubt; see the notes after the results.", "values": {"filled_shells": {"Mn 3d": {"electrons_per_atom": 4.8, "centre_eV": -4.57, "lower_mark_eV": -6.6, "upper_mark_eV": -1.9}, "Rh 4d": {"electrons_per_atom": 7.0, "centre_eV": -3.44, "lower_mark_eV": -6.3, "upper_mark_eV": -0.3}, "O 2p": {"electrons_per_atom": 5.1, "centre_eV": -3.48, "lower_mark_eV": -6.0, "upper_mark_eV": -1.3}}, "shares_within_0.3_eV_of_the_valence_band_top_percent": {"Rh 4d": 49, "O 2p": 46, "Mn 3d": 3, "the rest": 2}, "shares_within_0.3_eV_of_the_conduction_band_bottom_percent": {"Rh 4d": 58, "O 2p": 38, "Mn 3d": 1, "the rest": 3}, "shares_of_the_highest_filled_state_percent": {"O 2p": 51, "Rh 4d": 45, "Mn 3d": 2, "the rest": 1}, "shares_of_the_lowest_empty_state_percent": {"Rh 4d": 61, "O 2p": 34, "Mn 3d": 2, "the rest": 4}}, "structure": {"cell": {"a": 5.046, "b": 8.628, "c": 5.046, "beta": 110.08}, "sites": [["Li", "2a", 0, 0, 0], ["Li", "2a", 0, 0.3204, 0], ["Li", "2a", 0, 0.6662, 0], ["Li", "2b", 0, 0.1677, 0.5], ["Mn", "2b", 0, 0.4957, 0.5], ["Rh", "2b", 0, 0.8335, 0.5], ["O", "4c", 0.2264, 0.6579, 0.7297], ["O", "4c", 0.2375, 0.4885, 0.2738], ["O", "4c", 0.2403, 0.343, 0.7326]], "relaxed_in": "r²SCAN+U (U = 1.7 eV on Mn)", "starting_structure": "a calculated one from the Open Quantum Materials Database"}, "ground_state": {"method": "r²SCAN+U", "program": "our DFT code", "energy_above_hull_meV_per_atom": 12, "magnetic_order": "antiferromagnetic"}, "notes_on_the_results": {"notes": ["The remaining notes are on the crystal's structure and ground state.", "The electrons with a U may settle in several states, and this is the lowest that a search found in this cell.", "The crystal has moments on Rh, which has no U, and in our tests on such compounds so narrow a gap in r²SCAN+U was typically a seventh of HSE06's.", "The ground state leaves out spin–orbit coupling, which is strong on Rh, and can change or remove the moments, and with them the order and any gap."]}, "run_times": {"this_property": ["Our DFT code, r²SCAN+U single point with density of states (24 atoms, 150 k-points, 891-point k-mesh for the density of states, spin-polarised): 75 s on 16 vCPUs (AMD EPYC)."]}}